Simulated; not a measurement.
{"formula": "TiTa6C3S6", "space_group": "C2/m", "property": "magnetic ground state among collinear orders", "method": {"name": "r²SCAN", "program": "dft", "known_error": "On metals with no moment on V to Ni or in an f shell in our tests, it told rightly whether a magnet has a net moment or is an antiferromagnet in 4 of 7, gave moments to 7 of 18 that have no magnetic order, and made weak magnets' moments several times too large. Its competing phases and elements may have used any of our builds. Put on one zero, their energies agreed within 0.13 meV per atom in nine of ten, but about one magnetic run in fifty ended in another state."}, "notes": ["The moments are spins alone, and a site's is that within a sphere whose radius is about 0.4 of its atom's shortest bond.", "The values with spin–orbit coupling rest on a further run, with no atom moved and the spins started along c. All the others leave it out.", "The polarisation is averaged over about 0.1 eV.", "r²SCAN can give a metal moments that are too large, or that the real one lacks, and can choose the wrong order."], "caution": "Some of these results are doubtful; see the notes after them.", "values": {"magnetic_order": "ferromagnetic", "kind_of_order_is_decided_in_this_method": false, "net_moment_μB_per_formula_unit": 1.47, "magnetisation_T": 0.069, "site_moments_μB": {"Ti": 1.01}, "spin_polarisation_at_fermi_level_percent": 27, "with_spin_orbit": {"sizes_of_spin_moments_μB": {"Ti": 1.03}, "net_spin_moment_μB_per_formula_unit": 1.53}, "without_it_on_the_same_k_points": {"sizes_of_spin_moments_μB": {"Ti": 1.03}, "net_spin_moment_μB_per_formula_unit": 1.54}, "list_of_orders": [{"order": "spins opposed in 2/3 of the Ti–Ti pairs at 5.74 Å and all at 8.91 Å", "energy_meV_per_magnetic_atom": -3.2}, {"order": "spins opposed in none of the Ti–Ti pairs at 5.74 Å and all at 8.91 Å", "energy_meV_per_magnetic_atom": -1.5}, {"order": "spins opposed in 2/3 of the Ti–Ti pairs at 5.74 Å and none at 8.91 Å", "energy_meV_per_magnetic_atom": -1.0}, {"order": "parallel spins", "energy_meV_per_magnetic_atom": 0}]}, "structure": {"cell": {"a": 5.739, "b": 9.934, "c": 8.924, "beta": 102.4}, "sites": [["Ti", "2a", 0, 0, 0], ["Ta", "4i", 0.1237, 0, 0.3729], ["Ta", "8j", 0.1234, 0.3336, 0.3696], ["C", "2d", 0, 0.5, 0.5], ["C", "4h", 0, 0.1684, 0.5], ["S", "4i", 0.2737, 0, 0.8202], ["S", "8j", 0.2269, 0.1667, 0.1809]], "relaxed_in": "r²SCAN", "starting_structure": "a calculated one from the Materials Project"}, "ground_state": {"method": "r²SCAN", "program": "dft", "energy_above_hull_meV_per_atom": 17}, "notes_on_the_results": {"notes": ["By their coarse meshes of k-points, the list's energies can be several meV off.", "The magnetic order is undecided, since the lowest states are too close to rank with confidence. One of them has opposed spins and no net moment, and the values are for another.", "This is the lowest state found from seven collinear starts. The list's distances and energies, per Ti, are from rougher runs with fewer k-points, on the structure relaxed from parallel spins. With the two compared states relaxed and with the full k-points, the best other state lies 0.9 meV per Ti higher. The list leaves out further states, from +1.9 up."]}}